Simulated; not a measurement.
{"formula": "Ta2Pt3S8", "space_group": "Pbam", "property": "refractive index and optical absorption", "method": {"name": "r²SCAN by independent particles, moved to HSE06's gap, without excitons, local fields, phonons or spin–orbit coupling", "program": "dft", "known_error": "In our tests on 54 crystals with direct gaps over 1.2 eV, it missed the refractive index measured below the gap by 3% on average, while Abbe numbers were about a quarter too high, and absorption near the edge was often only half the measured."}, "notes": ["If p, d or f levels of Pt form a band edge, spin–orbit coupling mixes them, which can brighten a weak or forbidden transition, though not one that parity forbids, and can shrink the spread between polarisations.", "The onsets share the error of HSE06's gap. In our tests on nine compounds of Pd, Pt or Ir without moments, none an oxide, fluoride or chloride, HSE06 missed the measured gap by 0.3 eV on average, either way."], "caution": "Some of these results are doubtful; see the notes after them.", "values": {"refractive_index_at_long_wavelengths": 3.28, "electronic_permittivity": 10.8, "refractive_index_at_589_nm": 3.47, "refractive_index_at_589_nm_by_polarisation": {"along a": 3.54, "along b": 3.86, "along c": 2.95}, "birefringence_at_long_wavelengths": 0.16, "birefringence_at_589_nm": 0.906, "abbe_number": null, "onset_of_direct_absorption_at_1_per_μm_eV": 1.47, "onset_above_band_gap_eV": 0.23, "onset_of_direct_absorption_at_10_per_μm_eV": 1.7, "direct_absorption_at_589_nm_per_μm": 21, "efficiency_of_an_ideal_solar_cell_0.5_μm_thick_by_direct_absorption_percent": 26.3}, "structure": {"cell": {"a": 10.618, "b": 14.634, "c": 3.46}, "sites": [["Pt", "2a", 0, 0, 0], ["Pt", "4g", 0.1416, 0.2751, 0], ["Ta", "4h", 0.199, 0.8761, 0.5], ["S", "4g", 0.0321, 0.8427, 0], ["S", "4g", 0.2204, 0.9982, 0], ["S", "4h", 0.0703, 0.372, 0.5], ["S", "4h", 0.2362, 0.7107, 0.5]], "relaxed_in": "r²SCAN", "starting_structure": "a calculated one from the Materials Project"}, "ground_state": {"method": "r²SCAN", "program": "dft", "energy_above_hull_meV_per_atom": 0, "magnetic_order": "none"}, "notes_on_the_results": {"notes": ["Every transition is moved up by 0.39 eV, which makes the least direct gap 1.41 eV, as in HSE06. The band gap in HSE06 is 1.25 eV, and without phonons nothing is absorbed between the two.", "The transition across r²SCAN's least direct gap, at Γ, is forbidden or nearly so: its Kane energy 2|p|²/m is under 0.01 eV. The first transition at that point whose mean Kane energy is 1 eV or more lies 0.22 eV higher.", "Some polarisation reaches 1 per μm at 1.45 eV, and at 1.65 eV all of them do, a spread of 0.20 eV. By axis, it is first reached at 1.45 eV along a, 1.46 eV along b and 1.65 eV along c.", "Up to 8 eV, the mean ε₂, smoothed, has peaks of 8.4 at 1.9 eV and 10 at 3.9 eV.", "Light of 589 nm lies above the direct gap, so the index there is the real part of a complex one, which we haven't tested and which can change fast with the wavelength. The mean index doesn't rise from 656 nm to 486, where it is 3.56 and 3.29, so it has no Abbe number.", "Sunlight (AM1.5G) offers 37.7 mA/cm² above the band gap of 1.25 eV, of which a film 500 nm thick on a mirror, with no reflection at its front, absorbs 30.2 by direct transitions. With only the radiative loss of a perfect absorber with that gap, a film's efficiency would be 26.3%.", "Spin–orbit coupling, which is left out, narrows the least direct gap by 0.07 eV, and may move the onsets by as much.", "The remaining notes are on the crystal's structure and ground state.", "At its size, the gap in r²SCAN is typically 20 to 40% too narrow, by our tests, and can be under half the real one."]}, "run_times": {"this_property": ["HSE06 single point with band energies (26 atoms, 32 k-points, bands at 1 k-point): 51 s on 32 vCPUs (AMD EPYC).", "HSE06 single point (26 atoms, 32 k-points): 2.6 min on 32 vCPUs (AMD EPYC).", "r²SCAN single point with independent-particle optics, 2 runs (26 atoms, 72 k-points): 29 s (1 k-point for the optics, 87 empty bands) and 8.5 min (153 empty bands) on 16 vCPUs (AMD EPYC).", "Together these used 4.3 vCPU-hours."]}}